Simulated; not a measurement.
{"formula": "Ca3Al2N4", "space_group": "C2/m", "property": "orbital make-up of the electronic states", "method": {"name": "r²SCAN, with Löwdin's projections of the states", "program": "our DFT code", "known_error": "In our tests on 61 crystals, our DFT code and VASP agreed within 0.05 eV on a centre and 1 point on a share nine times in ten, but another choice of orbitals often changes a share by 10 to 60% of itself, and typically moves a centre by 0.1 eV, or by 0.3 for an early metal's d and 0.7 for a metal's p."}, "notes": ["Our DFT code projects the states on free atoms' orbitals, made orthogonal by Löwdin's method, and our own script averages over energy, so counts and shares are approximate.", "A shell's centre is the mean energy of the middle 80% of its filled states, over all its element's atoms, and its marks are the means around their 10% and 90% points. Its count includes its share of the bonds, so a formally empty shell has one too.", "What a shell has below the lowest energy that is counted, as in the 2s bands of N, O and F, is left out, so its count can be short.", "Energies are from the valence-band top, and states are counted down to −12 eV. A shell may have gaps between its marks, so its centre is a mean and needn't be a level. Weight in a distant band can pull a mark far out, and the centre too.", "The shares of the highest filled and the lowest empty state are means over any states that are degenerate with them. Those within 0.3 eV can differ, since a flatter band nearby can outweigh that state.", "The empty d shell of Ca is projected on for the shares, and not for the counts.", "The d shell of Ca is wide enough to take in part of the neighbours' states, so its weight in the filled states can be too high.", "The remaining notes are on the crystal's structure and ground state.", "The gap in r²SCAN is typically 20 to 30% too narrow, by our tests."], "caution": "Some of these results are doubtful; see the notes after them.", "structure": {"cell": {"a": 11.366, "b": 3.36, "c": 8.721, "beta": 130.73}, "sites": [["Ca", "2a", 0, 0, 0], ["Ca", "4i", 0.1724, 0, 0.7893], ["Al", "4i", 0.357, 0, 0.6402], ["N", "4i", 0.2396, 0, 0.3559], ["N", "4i", 0.433, 0, 0.1395]], "relaxed_in": "r²SCAN", "starting_structure": "a calculated one from the Alexandria database"}, "values": {"filled_shells": {"Al 3p": {"electrons_per_atom": 0.9, "centre_eV": -3.14, "lower_mark_eV": -4.9, "upper_mark_eV": -1.5}, "N 2p": {"electrons_per_atom": 4.7, "centre_eV": -2.04, "lower_mark_eV": -4.5, "upper_mark_eV": -0.7}}, "shares_within_0.3_eV_of_the_valence_band_top_percent": {"N 2p": 85, "Ca 3d": 10, "Al 3p": 2, "the rest": 3}, "shares_within_0.3_eV_of_the_conduction_band_bottom_percent": {"Ca 3d": 25, "N 2p": 11, "Al 3p": 4, "the rest": 60}, "shares_of_the_highest_filled_state_percent": {"N 2p": 88, "Ca 3d": 8, "Al 3p": 1, "the rest": 2}, "shares_of_the_lowest_empty_state_percent": {"Ca 3d": 22, "N 2p": 6, "Al 3p": 3, "the rest": 68}}, "ground_state": {"method": "r²SCAN", "program": "our DFT code", "energy_above_hull_meV_per_atom": 32, "magnetic_order": "none"}, "notes_on_the_results": {"notes": ["The rest of the states lies in shells that aren't named, such as most elements' outer s, or in no orbital, as between the atoms. At the conduction-band bottom it is so large that the named shells are a poor description. Most metals' empty p shells aren't projected on, so their neighbours' counts and shares take in part of that weight.", "The remaining notes are on the crystal's structure and ground state.", "The crystal lies 32 meV per atom above another structure of this formula, a measured one (COD 4321678) in space group P2_12_12_1."]}, "run_times": {"this_property": ["Our DFT code, r²SCAN single point with density of states, 2 runs (9 atoms, 8×8×8 k-mesh, 18×18×18 k-mesh for the density of states): 25 to 64 s each on 16 vCPUs.", "Of these, the runs added for the analysis of the shells (methods run: r²SCAN) used 6.7 vCPU-minutes.", "Of these, the runs added for the analysis of the band edges (methods run: r²SCAN) used 17 vCPU-minutes.", "A calculation may also rest on runs that weren't added for it."]}}